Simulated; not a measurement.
{"formula": "Ba(IO3)2·H2O", "space_group": "C2/c", "property": "relaxed structure and ground state", "method": {"name": "AM05", "program": "VASP 6.6.1", "in_general": "The crystal is relaxed with density functional theory in VASP, a plane-wave PAW code, using AM05, a GGA functional, with spin. DFT starts from a learned potential's guess (PET-MAD or PET-OMat) where that lies near the starting structure, and from the starting structure too where the guess goes far. A few collinear magnetic orders are tried wherever a moment survives, and the relaxation keeps the starting symmetry unless such an order lowers it. All this is at 0 K, for perfectly ordered crystals, without zero-point energy, spin–orbit coupling, a Hubbard U or long-range dispersion forces. VASP gives the energies, forces and stresses, and our own optimiser moves the atoms and the cell, with the stress corrected for the finite cutoff."}, "structure": {"cell": {"a": 13.402, "b": 8.116, "c": 8.995, "beta": 131.79}, "sites": [["Ba", "4e", 0, 0.1413, 0.25], ["H", "8f", 0.0318, 0.2562, 0.8644], ["I", "8f", 0.1815, 0.4681, 0.6905], ["O", "4e", 0, 0.8137, 0.25], ["O", "8f", 0.0792, 0.3438, 0.0809], ["O", "8f", 0.1528, 0.0563, 0.6378], ["O", "8f", 0.1802, 0.4086, 0.4947]], "relaxed_in": "AM05", "starting_structure": "a measured one from the Crystallography Open Database", "before_relaxation": {"space_group": "C2/c", "cell": {"a": 13.169, "b": 7.987, "c": 9.048, "beta": 131.23}, "sites": [["Ba", "4e", 0, 0.1412, 0.25], ["H", "8f", 0.0321, 0.26, 0.8604], ["I", "8f", 0.1882, 0.4663, 0.6974], ["O", "4e", 0, 0.8015, 0.25], ["O", "8f", 0.0892, 0.343, 0.0969], ["O", "8f", 0.145, 0.0503, 0.6326], ["O", "8f", 0.1864, 0.4098, 0.5028]]}}, "values": {"volume_Å3_per_atom": 15.2, "density_g_per_cm3": 4.6, "band_gap_eV": 3.68, "least_direct_gap_eV": 3.75, "magnetic_order": "none"}, "measured": ["Measured at an unlisted temperature: a = 13.169 Å, b = 7.987 Å, c = 9.048 Å and β = 131.23° (Kellersohn et al., Acta Crystallographica B, 1992; COD 2100756). The relaxed volume is 1.9% larger. In the measured cell, the relaxed fractional coordinates put every atom within 0.12 Å of its measured place."], "notes_on_the_results": {"notes": ["Relaxed Ba(IO₃)₂·H₂O: space group C2/c, 24 atoms in the primitive cell, 15.20 Å³ per atom, 4.60 g/cm³", "Neighbours: Ba has 11 O (7 at 2.66 to 2.88 and 4 at 3.25 to 3.27 Å). H has 1 O at 0.99 Å, and faces 1 O at 1.75 Å (O–H···O 168°). I has 3 O (1 at 1.80, 1 at 1.82 and 1 at 1.84 Å) [IO₃ trigonal pyramid]. O1 has 2 H at 0.99 Å (110° apart) and 1 Ba at 2.66 Å. O2 has 1 H at 1.75 Å on another atom, 1 I at 1.84 Å and 1 Ba at 2.88 Å. O3 and O4 have 1 I at 1.80 to 1.82 Å and 2 Ba (1 at 2.71 to 2.88 and 1 at 3.25 to 3.27 Å).", "Elemental O couldn't be calculated in AM05, so there is no formation energy.", "Magnetism: no moments survive from a start with parallel spins.", "Band gap (AM05): 3.68 eV, indirect, from a point near k = (0, 0.5, 0) to the zone-boundary point k = (0.5, 0.5, 0). The least direct gap is 3.75 eV, at a point near k = (0.36, 0.51, 0.02). Here k is in the reciprocal axes of the conventional cell."]}, "run_times": {"this_calculation": ["VASP, AM05 single point, 2 runs (24 atoms): 67 s (16 k-points, spin-polarised, light settings) and 4.4 min (4×4×4 k-mesh) on 32 vCPUs (AMD EPYC).", "The learned potential PET-OMat, finite-difference Hessian to precondition DFT's relaxation (24 atoms): 10 s on 4 vCPUs (Intel Xeon).", "VASP, AM05 relaxation (24 atoms, 16 k-points, 5 steps): 5.9 min on 32 vCPUs (AMD EPYC).", "VASP, AM05 single point with band energies (24 atoms, 3×3×3 k-mesh, bands at 120 k-points): 7.9 min on 32 vCPUs (AMD EPYC).", "Together these used 10 vCPU-hours."]}}